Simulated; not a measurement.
{"formula": "LaRhZnGe2", "space_group": "I-4m2", "property": "optical response and colour of a metal", "method": {"name": "r²SCAN", "program": "dft", "known_error": "In our tests on 21 metals, its reflectance near 633 nm missed the measured one by 4 percentage points in the median, but by 19 to 28 in copper, TiN and AuAl₂, and in an earlier test by 38 in VN."}, "notes": ["The spectrum is that of independent particles, without local fields or spin–orbit coupling. The free electrons' damping isn't calculated, but taken as 0.1 eV. The transitions between bands are smeared by 0.1 eV, and their lifetimes, which would smooth peaks and dips, are left out.", "A reflectance is a flat surface's at normal incidence, and the colour is that of its mirror reflection in daylight. They and ε are means over polarisations. The film is free-standing and has that mean ε, and the sunlight is AM1.5G. The sphere is far smaller than the wavelength, and a value for a range is a mean over photon energy.", "r²SCAN misplaces the f levels of La, so the transitions from or to them are unreliable.", "The lowest plasmon is taken as the first energy at which ε₁ rises through zero with an ε₂ under 2, or under 5 if that zero is sharp. The strongest peak of energy loss can lie far higher. Over 8 eV ε₁ often grazes zero, so the plasmon can be many eV wide, and another zero could have counted. Its energy hasn't been tested against measurement."], "structure": {"cell": {"a": 4.21, "c": 10.697}, "sites": [["La", "2a", 0, 0, 0], ["Rh", "2c", 0, 0.5, 0.25], ["Zn", "2d", 0, 0.5, 0.75], ["Ge", "4e", 0, 0, 0.3787]], "relaxed_in": "r²SCAN", "starting_structure": "a calculated one from the Alexandria database"}, "values": {"unscreened_plasma_energy_of_free_electrons_eV": 3.73, "least_unscreened_plasma_energy_over_polarisations_eV": 3.53, "polarisation_of_plasmon_and_onset": "along c", "lowest_plasmon_eV": 14.94, "interband_onset_eV": null, "reflectance_percent": {"450 nm": 48, "550 nm": 49, "633 nm": 50, "650 nm": 50}, "permittivity_at_633_nm": {"ε1": 2.6, "ε2": 18}, "interband_ε2": {"0.5 eV": 44, "0.75 eV": 35, "1 eV": 30, "1.25 eV": 17, "1.5 eV": 22, "2 eV": 18, "3 eV": 9.8, "5 eV": 12}, "colour_CIELAB": {"L*": 76, "a*": -1, "b*": 1, "C*": 2}, "sunlight_absorbed_by_an_opaque_piece_percent": 47, "daylight_through_a_10_nm_film_percent": 26, "width_of_hyperbolic_range_eV": 0.0, "absorption_of_a_small_sphere_in_water_um2_per_um3": {"400 to 700 nm": 17, "700 to 1350 nm": 6.1}, "mean_interband_ε2_from_800_to_2500_nm": 28}, "ground_state": {"method": "r²SCAN", "program": "dft", "energy_above_hull_meV_per_atom": 38, "magnetic_order": "none"}, "notes_on_the_results": {"notes": ["The free electrons' plasma energy is 3.73 eV (3.5 across c and 4.1 along c). The plasmon is given for light polarised along c, where the crystal conducts best. That polarisation's ε₁ first rises through zero at 1.19 eV, but with an ε₂ of 16 that is too damped to count as a plasmon. The lowest zero that is sharp, or has little loss, is the plasmon at 14.94 eV.", "Up to 8 eV, the mean ε₂ of the transitions between bands has a local peak of 12 at 4.9 eV. For light polarised along c, the ε₂ of the transitions between bands is already over 1 at 0.3 eV, the lowest energy that is looked at, so no onset is given. A clear window, in which it stays under 1 just above the plasmon, is looked for only where the plasmon lies under 5 eV.", "At 633 nm, by axis, ε is 5.3 + 17i across c and −2.8 + 19i along c. Depending on the polarisation, it reflects 47% across c and 56% along c, a contrast of 9 points.", "The absorption of a small sphere of it in water has no strong, clear peak between 0.5 and 5 eV, but rises to 41 μm² per μm³ by 5 eV. The sphere's plasmon needs ε₁ near −3.5 and a small ε₂.", "From 4.91 eV to 5.64 eV, ε₁ is negative for one polarisation and positive for another, and that is the widest of several such stretches. But to count as hyperbolic it has to be larger in size than ε₂ in both, and no such range is 0.05 eV wide. Within that stretch it comes nearest at 5.36 eV, where ε is 1.9 + 11i across c and −3.7 + 10i along c."]}, "run_times": {"this_property": ["r²SCAN single point with independent-particle optics (5 atoms, 600 k-points, 81 bands, k·p interpolation between the k-points): 40 s on 4 vCPUs (AMD EPYC)."]}}